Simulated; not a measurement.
{"formula": "Ca2Pb", "space_group": "Pnma", "property": "point defect", "of": {"defect": "interstitial H"}, "method": {"name": "HSE06 supercell at one k-point, with the atoms held where r²SCAN left them after a search in PBEsol, and corrected for its size", "program": "VASP 6.6.1, with our DFT code for the band gap and the permittivities, and pydefect 0.10.1 for the correction", "known_error": "Hydrogen's levels were 0.09 eV from measured ones on average in eight semiconductors."}, "notes": ["Only its likeliest places were calculated, so a lower one may have been missed. Only the nearest neighbours are listed, so longer bonds may be left out.", "A shallow level's depth isn't the hybrid's own, since the model takes its mass and permittivity from the study in r²SCAN.", "The remaining notes are on the crystal's structure and ground state.", "The ground state's two gaps alone don't show whether spin–orbit coupling has inverted the bands.", "Without spin–orbit coupling, the gap in r²SCAN of a compound of Pb, Bi or Po can be far wider than the real one, as it is in PbTe and Bi₂Te₃.", "With spin–orbit coupling a gap in r²SCAN is usually too narrow, unless the bands are inverted, so it needn't be nearer the real one than the gap without."], "caution": "Some of these results are doubtful; see the notes after them.", "structure": {"cell": {"a": 7.991, "b": 5.111, "c": 9.581}, "sites": [["Ca", "4c", 0.021, 0.25, 0.184], ["Ca", "4c", 0.1575, 0.25, 0.5717], ["Pb", "4c", 0.2507, 0.25, 0.8928]], "relaxed_in": "r²SCAN", "starting_structure": "a calculated one from the Materials Project"}, "values": {"host_band_gap_eV": 0.36, "stable_charges": [0, -1], "transition_levels": [{"charges": "0/-1", "above_valence_band_eV": 0.0, "below_conduction_band_eV": 0.36, "kind": "shallow acceptor"}]}, "ground_state": {"method": "r²SCAN", "program": "our DFT code", "energy_above_hull_meV_per_atom": 0, "magnetic_order": "none"}, "notes_on_the_results": {"notes": ["Charges from +1 to −1 were calculated, in a supercell of 48 atoms whose images lie 12.5 Å apart. There, at one mean-value k-point, away from Γ, VASP relaxed twelve defect structures with PBEsol, and then, with r²SCAN, the best at each charge that the defect held. A relaxation stops, often at its first step in the second functional, once it is predicted to gain under 4 meV more in the first or 8 meV in the second, and that gain is counted. One that runs out of steps may have up to 50 meV left. The size correction (after Kumagai and Oba) uses a static permittivity of 23 to 28 by axis, from our DFT code's perturbation theory with r²SCAN. That functional gives this crystal a direct gap of only 0.31 eV, so the permittivity is a rough one, from a coarse k-mesh that avoids the points of high symmetry.", "VASP then ran HSE06 on two of the defect's structures and on the perfect cell, with the atoms held. Those are the states that were stable in r²SCAN or might become so, and the hybrid hasn't tested any other charge. The valence-band top is the perfect cell's highest level, moved by r²SCAN's step from its k-point to the true top, and the gap of 0.4 eV is HSE06's by our DFT code. These values leave out spin–orbit coupling, which narrows the ground state's gap by 0.12 eV.", "As the Fermi level rises through the gap, the defect's charge goes from 0 to −1. (0/−1) is shallow: no deeper state of its hole was found, and a hydrogen-like model with a calculated band mass of 0.23 free-electron masses binds it by under 0.01 eV. No positive state was found to be stable in the gap.", "Counting from the valence-band top, the study from r²SCAN's energies, in the same gap, has (0/−1) shallow, under 0.01 eV from the valence-band top by a hydrogen-like model.", "At a charge of −1, it has 4 Ca at 2.18 to 2.38 Å.", "In HSE06 some of the charge is in a band at a charge of 0, so that state is left out.", "These further numbers aren't settled. A state at a charge of 0 isn't counted, since some of the charge is in a band. If it is counted, then by HSE06's own states, at 0 and −1, (0/−1) lies 0.04 eV inside the valence band. The energy of so spread a hole depends on the cell. At its one k-point, the perfect crystal's highest filled level lies 0.18 eV below the valence-band top, and the hole gains up to 0.08 eV by exchange with itself."]}, "run_times": {"this_property": ["Our DFT code, r²SCAN single point (12 atoms, 24 k-points): 11 s on 4 vCPUs (AMD EPYC).", "Our DFT code, HSE06 single point with band energies (12 atoms, 54 k-points, bands at 3 k-points): 3.8 min on 16 vCPUs (AMD EPYC).", "Our DFT code, r²SCAN single point with band energies (12 atoms, 54 k-points, bands at 4 k-points): 16 s on 4 vCPUs (AMD EPYC).", "Our DFT code, r²SCAN DFPT permittivity and Born charges with their ground state (12 atoms, 45 k-points): 4.2 min on 16 vCPUs (AMD EPYC).", "Our DFT code, r²SCAN DFPT Γ-point phonons with their ground state (12 atoms, 45 k-points): 14 min on 16 vCPUs (AMD EPYC).", "pydefect, finite-size charge corrections, 13 runs: 2 s each on 4 vCPUs, summing to 26 s.", "Its runs, timed or not, include those on the perfect crystal, and the semilocal search for the defect's structures."]}}